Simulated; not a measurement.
{"formula": "VMnIr6", "space_group": "P-6m2", "property": "magnetic moments under pressure", "method": {"name": "r²SCAN, from cells of slightly less and more volume with the shape and atoms relaxed, at 0 K", "program": "dft", "known_error": "In our tests of r²SCAN on three strongly magnetic metals, the net moment's fall with pressure was within 12% of the measured one in two of them, but three times too small in YFe₂, and in 29 crystals whose d ln m/d ln V was 1 or more, another meta-GGA found no magnetic order in half, and typically differed by a factor of two in the rest."}, "notes": ["The values leave out spin–orbit coupling.", "The remaining notes are on the crystal's structure and ground state.", "r²SCAN can give a metal moments that are too large, or that the real one lacks, and can choose the wrong order."], "caution": "The crystal's structure or ground state is in some doubt; see the notes after the results.", "values": {"log_moment_slope_with_log_volume": 1.31, "hydrostatic_bulk_modulus_GPa": 314}, "structure": {"cell": {"a": 5.436, "c": 4.326}, "sites": [["V", "1a", 0, 0, 0], ["Mn", "1d", "1/3", "2/3", 0.5], ["Ir", "3j", 0.4983, 0.5017, 0], ["Ir", "3k", 0.8339, 0.1661, 0.5]], "relaxed_in": "r²SCAN", "starting_structure": "a calculated one from the Open Quantum Materials Database"}, "ground_state": {"method": "r²SCAN", "program": "dft", "energy_above_hull_meV_per_atom": 29, "magnetic_order": "antiferromagnetic"}, "notes_on_the_results": {"notes": ["With 2% less and more volume (steps of 0.02 in ln V), and the shape and atoms relaxed, in the same magnetic order, the pressure changes by +6.60 and −5.98 GPa, which is a bulk modulus of 314 GPa. Each 1% of volume changes a by 0.34% and c by 0.31%.", "The integral of the spin density's size, which is 0.54 μB per atom, changes by −2.69% when squeezed and by +2.56% when stretched, so d ln m/d ln V is 1.31.", "The remaining notes are on the crystal's structure and ground state.", "A non-collinear magnetic order, of which none was calculated, is likely to be lower."]}, "run_times": {"this_property": ["r²SCAN relaxation in a fixed cell, 6 runs (16 atoms, 392 k-points, spin-polarised): from 39 s (2 steps) to 3.3 min (4 steps) on 16 vCPUs, summing to 9.5 min."]}}